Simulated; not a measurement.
{"formula": "Sc5Co2RhIn2", "space_group": "P4/mbm", "property": "relaxed structure and formation energy", "method": {"name": "r²SCAN", "program": "dft", "known_error": "On magnetic metals in our tests, it missed measured formation enthalpies by 0.08 eV per atom and volumes by 2% on average. Its competing phases and elements may have used any of our builds. Put on one zero, their energies agreed within 0.13 meV per atom in nine of ten, but about one magnetic run in fifty ended in another state."}, "notes": ["A learned potential took the relaxation's first steps, and DFT finished it. No distortion of lower symmetry was looked for, except any that an order of spins or orbitals brings, so the crystal may be unstable against one.", "The hull is built from a list of measured and predicted phases of these elements, in the same method. Most of those were relaxed by a learned potential and then loosely by DFT, which in a few left the potential's cell as it was.", "In our tests the cohesive energies of 22 transition metals missed by 0.4 eV per atom on average, and a compound carries its elements' errors in proportion.", "The states at the Fermi level are averaged over about 0.1 eV.", "A label such as Sc1 counts that element's sites, in the structure's order.", "Our list of phases has no other structure of this formula, so none was compared.", "r²SCAN puts the magnetic metals Cr, Fe and Co too low in energy beside many of their compounds, so one that has been made can seem unstable, most of all where that element is among its competing phases. In our tests, the formation energies of CoSb, Co₂P, Zr₂Co, HfCo₂, FeGe, FeSi and Cr₃Si lay about 0.1 to 0.2 eV per atom above measured ones, but those of Pt's alloys with Cr or Fe (CrPt₃, FePt, FePt₃ and Fe₃Pt) lay about as far below.", "r²SCAN can give a metal moments that are too large, or that the real one lacks, and can choose the wrong order."], "caution": "Some of these results are doubtful; see the notes after them.", "structure": {"cell": {"a": 10.841, "c": 3.203}, "sites": [["Sc", "2c", 0, 0.5, 0.5], ["Sc", "8j", 0.0694, 0.1995, 0.5], ["Co", "4g", 0.3672, 0.8672, 0], ["Rh", "2a", 0, 0, 0], ["In", "4g", 0.1742, 0.6742, 0]], "relaxed_in": "r²SCAN", "before_relaxation": {"source": "a calculated one from the Alexandria database", "space_group": "P4/mbm", "cell": {"a": 10.814, "c": 3.247}, "sites": [["Sc", "2c", 0, 0.5, 0.5], ["Sc", "8j", 0.0694, 0.2007, 0.5], ["Co", "4g", 0.367, 0.867, 0], ["Rh", "2a", 0, 0, 0], ["In", "4g", 0.1744, 0.6744, 0]]}}, "values": {"formation_energy_eV_per_atom": -0.452, "energy_above_hull_meV_per_atom": 136, "cohesive_energy_eV_per_atom": 4.43, "band_gap_eV": 0.0, "states_at_fermi_level_per_eV_per_atom": 0.45, "unenhanced_sommerfeld_coefficient_mJ_per_K2_per_mol_of_atoms": 1.07, "density_g_per_cm3": 5.96, "volume_Å3_per_atom": 18.82, "magnetic_order": "antiferromagnetic", "kind_of_order_is_decided_in_this_method": false, "net_moment_μB_per_formula_unit": 0.0, "dimensions_of_bonding": 3, "is_polar": false, "nearest_neighbours_Å": {"Sc–Co": 2.52, "Sc–Rh": 2.79, "Co–In": 2.96}, "neighbours": {"Sc1": "4 Co at 2.59 Å, 4 In at 3.11 Å and 6 Sc (2 at 3.20 and 4 at 3.34 Å)", "Sc2": "2 Co at 2.52 Å (79° apart), 2 Rh at 2.79 Å, 5 Sc (2 at 3.20, 2 at 3.24 and 1 at 3.34 Å) and 4 In (2 at 3.22 and 2 at 3.38 Å)", "Co": "6 Sc (4 at 2.52 and 2 at 2.59 Å), 3 In (1 at 2.96 and 2 at 3.36 Å) and 2 Co at 3.20 Å", "Rh": "8 Sc at 2.79 Å and 2 Rh at 3.20 Å", "In": "3 Co (1 at 2.96 and 2 at 3.36 Å), 10 Sc (2 at 3.11, 4 at 3.22 and 4 at 3.38 Å) and 2 In at 3.20 Å"}, "lowest_mixture_of_other_formulas": [{"formula": "Sc2CoIn", "space_group": "P4/mmm", "share_of_atoms": 0.8, "formation_energy_eV_per_atom": -0.466, "structure_is_from": "OQMD"}, {"formula": "ScRh", "space_group": "Pm-3m", "share_of_atoms": 0.2, "formation_energy_eV_per_atom": -1.075, "structure_is_from": "the Materials Project"}], "energy_above_that_mixture_meV_per_atom": 136}, "notes_on_the_results": {"notes": ["The formation energy is relative to hcp Sc (ferromagnetic in r²SCAN, unlike the real metal; the moments lower that metal by about 40 meV per Sc atom), ferromagnetic fcc Co (lower in r²SCAN than its usual form), fcc Rh and tetragonal In.", "The magnetic order is undecided, since the lowest states are too close to rank with confidence."]}, "run_times": {"relaxation_and_ground_state": ["The learned potential PET-OMat, first guess at the structure, which DFT may not use (20 atoms): 8 s on 4 vCPUs (Intel Xeon).", "r²SCAN single point, 2 runs (20 atoms): 26 s (126 k-points, light settings) and 45 s (32 k-points, spin-polarised) on 4 vCPUs (Intel Xeon).", "r²SCAN single point, 11 runs (spin-polarised): from 21 s (20 atoms, 126 k-points, light settings) to 1.7 min (20 atoms, 256 k-points) on 16 vCPUs (Intel Xeon), summing to 8.4 min.", "r²SCAN relaxation, 2 runs (20 atoms, spin-polarised, 4 steps): 61 s (108 k-points) and 94 s (256 k-points) on 16 vCPUs (Intel Xeon).", "r²SCAN single point, 4 runs (40 atoms, spin-polarised, light settings): from 4.2 min to 12 min (both of those: 72 k-points) on 16 vCPUs, summing to 32 min.", "r²SCAN single point with band energies (20 atoms, 256 k-points, bands at 134 k-points, spin-polarised): 2.3 min on 16 vCPUs (Intel Xeon).", "Together these used 12 vCPU-hours."]}}